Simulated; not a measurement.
{"formula": "La2SiO5", "space_group": "C2/c", "property": "relaxed structure and formation energy", "method": {"name": "r²SCAN", "program": "dft", "known_error": "On oxides and halides in our tests, it missed measured formation enthalpies by 0.07 eV per atom and volumes by 1% on average. Its competing phases and elements may have used one too. Put on one zero, their energies agreed within 0.13 meV per atom in nine of ten, but about one magnetic run in fifty ended in another state."}, "notes": ["The hull is built from a list of measured and predicted phases of these elements, in the same method. Most of those were relaxed by a learned potential and then loosely by DFT, which in a few left the potential's cell as it was.", "A label such as La1 counts that element's sites, in the structure's order.", "The formation energy is relative to double hcp La, diamond Si and O₂ molecules.", "The relaxed crystal is itself among the listed phases, one from the Materials Project.", "The gap in r²SCAN is typically 20 to 30% too narrow, by our tests."], "structure": {"cell": {"a": 14.846, "b": 7.052, "c": 11.072, "beta": 121.6}, "sites": [["La", "8f", 0.0369, 0.2495, 0.4628], ["La", "8f", 0.1461, 0.1235, 0.8313], ["Si", "8f", 0.1787, 0.4153, 0.3126], ["O", "8f", 0.0167, 0.0891, 0.8947], ["O", "8f", 0.0964, 0.5143, 0.1589], ["O", "8f", 0.118, 0.2203, 0.3124], ["O", "8f", 0.1913, 0.4448, 0.9386], ["O", "8f", 0.2067, 0.13, 0.6649]], "relaxed_in": "r²SCAN", "before_relaxation": {"source": "a calculated one from the Alexandria database", "space_group": "C2/c", "cell": {"a": 14.953, "b": 7.17, "c": 11.134, "beta": 121.66}, "sites": [["La", "8f", 0.0362, 0.2483, 0.4658], ["La", "8f", 0.1477, 0.1123, 0.8363], ["Si", "8f", 0.1796, 0.4158, 0.3069], ["O", "8f", 0.015, 0.0871, 0.8927], ["O", "8f", 0.0969, 0.4984, 0.1469], ["O", "8f", 0.1198, 0.2267, 0.3179], ["O", "8f", 0.1949, 0.432, 0.9274], ["O", "8f", 0.2058, 0.1378, 0.6697]]}}, "values": {"formation_energy_eV_per_atom": -3.581, "energy_above_hull_meV_per_atom": 23, "cohesive_energy_eV_per_atom": 6.92, "band_gap_eV": 5.13, "gap_is_direct": true, "least_direct_gap_eV": 5.13, "density_g_per_cm3": 5.19, "volume_Å3_per_atom": 15.43, "magnetic_order": "none", "dimensions_of_bonding": 3, "is_polar": false, "nearest_neighbours_Å": {"Si–O": 1.62, "La–O": 2.38}, "neighbours": {"La1": "8 O (7 at 2.39 to 2.70 and 1 at 3.26 Å) and 1 Si at 3.27 Å", "La2": "7 O (6 at 2.38 to 2.48 and 1 at 3.04 Å)", "Si": "4 O (1 at 1.62 and 3 at 1.64 Å) [SiO₄ tetrahedron, angles 104 to 113°]", "O1": "4 La at 2.38 to 2.47 Å", "O2 and O4": "1 Si at 1.64 Å and 3 La (2 at 2.47 to 2.53 and 1 at 3.04 to 3.26 Å)", "O3": "1 Si at 1.64 Å and 3 La (1 at 2.45, 1 at 2.52 and 1 at 2.70 Å)", "O5": "1 Si at 1.62 Å and 2 La at 2.44 and 2.48 Å"}, "shortest_distances_of_other_pairs_Å": {"La–La": 3.62}, "lowest_mixture_of_other_formulas": [{"formula": "La4SiO8", "space_group": "Pnma", "share_of_atoms": 0.542, "formation_energy_eV_per_atom": -3.635, "structure_is_by_analogy": true}, {"formula": "La2Si2O7", "space_group": "P-1", "share_of_atoms": 0.458, "formation_energy_eV_per_atom": -3.49, "structure_is_from": "the Materials Project"}], "energy_above_that_mixture_meV_per_atom": -12}, "measured": ["Measured on La2SiO5 (P21/c): optical gap 4.94 eV (undoped, indirect-allowed Tauc plot, diffuse reflectance)."], "notes_on_the_results": {"notes": ["DFT reaches this structure both by itself and after a learned potential has taken the relaxation's first steps. No distortion of lower symmetry was looked for, except any that an order of spins or orbitals brings, so the crystal may be unstable against one.", "Through its 8 O, La1 shares a face with 1 La, edges with 5 La and 2 Si, and corners with 4 La and 2 Si. Through its 7 O, La2 shares a face with 1 La, edges with 4 La and 1 Si, and corners with 4 La and 3 Si. Through its 4 O, Si shares edges with 3 La, and corners with 5 La.", "The crystal lies 23 meV per atom above another structure of this formula, one from the Materials Project in space group P2_1/c. That structure has a formation energy of −3.604 eV per atom and 14.7 Å³ per atom, and is listed with 32 atoms in its primitive cell. On its own mesh of k-points, that structure's gap is 5.1 eV in r²SCAN. The Materials Project or the COD lists a sample in that space group.", "No moments survive from a start with parallel spins.", "The band gap is direct, at Γ."]}, "run_times": {"relaxation_and_ground_state": ["The learned potential PET-MAD, first guess at the structure, which DFT may not use (32 atoms): 12 s on 4 vCPUs (Intel Xeon).", "r²SCAN single point, 3 runs (32 atoms): from 9 s (24 k-points, spin-polarised) to 14 s (100 k-points) on 16 vCPUs (AMD EPYC), summing to 33 s.", "r²SCAN relaxation, 2 runs (32 atoms, 6 steps): 10 s (12 k-points) and 13 s (24 k-points) on 16 vCPUs (AMD EPYC).", "r²SCAN single point with band energies, 2 runs (32 atoms, 24 k-points): 10 s (bands at 5 k-points) and 20 s (bands at 65 k-points) on 16 vCPUs (AMD EPYC).", "Together these used 24 vCPU-minutes."]}}